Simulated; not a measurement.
{"formula": "Ce5Ho3N8", "space_group": "R-3m", "property": "magnetic ground state among collinear orders", "method": {"name": "r²SCAN", "program": "our DFT code", "known_error": "On compounds of Ce, Yb and the actinides in our tests, it told rightly whether a magnet has a net moment or is an antiferromagnet in 29 of 41, and gave moments to 30 of 43 that have no magnetic order. Its competing phases and elements may have used any of our builds. Put on one zero, their energies agreed within 0.13 meV per atom in nine of ten, but about one magnetic run in fifty ended in another state."}, "notes": ["The moments are spins alone, and a site's is that within a sphere whose radius is about 0.4 of its atom's shortest bond.", "A label such as Ce1 counts that element's sites, in the structure's order.", "Ho is calculated as trivalent, with its 4f electrons held in the core, so their moment and levels are left out. Its PAW file is pslibrary's, regenerated with an added f projector that was set by agreement with VASP.", "r²SCAN leaves the 4f electron of trivalent Ce at the Fermi level, which can make an insulator a metal. A partly filled 4f shell has several states in r²SCAN, and a calculation can end in one that is up to 0.1 eV per atom above the lowest.", "r²SCAN can give a metal moments that are too large, or that the real one lacks, and can choose the wrong order.", "The moment on Ce is the spin alone, without the orbital moment, which opposes the spin and is usually larger."], "caution": "Some of these results are doubtful; see the notes after them.", "values": {"magnetic_order_without_the_4f_moments_of_Ho": "antiferromagnetic", "kind_of_order_is_decided_in_this_method": false, "net_moment_without_the_4f_moments_of_Ho_μB_per_formula_unit": 0.0, "site_moments_without_the_4f_moments_of_Ho_μB": {"Ce1": [0.49, -0.49], "Ce2": [0.51, -0.51], "Ce3": [0.57, -0.57], "N2": [0.03, -0.03]}, "list_of_orders": [{"order": "parallel spins", "energy_meV_per_magnetic_atom": 0}, {"order": "the ground state's order (spins opposed in none of the Ce2–Ce3 pairs at 3.53 Å, half of the Ce1–Ce3 pairs at 3.54 Å and half of the Ce1–Ce2 pairs at 4.99 Å)", "energy_meV_per_magnetic_atom": 1.5}, {"order": "spins opposed in 2/3 of the Ce2–Ce3 pairs at 3.53 Å, 1/3 of the Ce1–Ce3 pairs at 3.54 Å and all of the Ce1–Ce2 pairs at 4.99 Å", "energy_meV_per_magnetic_atom": 6.5}]}, "structure": {"cell": {"a": 7.054, "c": 17.339}, "sites": [["Ce", "3a", 0, 0, 0], ["Ce", "3b", 0, 0, 0.5], ["Ce", "9d", 0.5, 0, 0.5], ["Ho", "9e", 0.5, 0, 0], ["N", "6c", 0, 0, 0.2521], ["N", "18h", 0.1645, 0.8355, 0.5857]], "relaxed_in": "r²SCAN", "starting_structure": "a calculated one from the Alexandria database"}, "ground_state": {"method": "r²SCAN", "program": "our DFT code", "energy_above_hull_meV_per_atom": 25}, "notes_on_the_results": {"notes": ["By their coarse meshes of k-points, the list's energies can be several meV off.", "The magnetic order is undecided, since the lowest states are too close to rank with confidence. One of them has a net moment of 3.3 μB per formula unit, and the values are for another. Spins are opposed in half of the Ce1–Ce3 pairs at 3.54 Å and in half of the Ce1–Ce2 pairs at 4.99 Å. The spins form (001) layers 2.9 Å apart, two up and two down. The pairs that N bridges at over 140° are Ce–N–Ce at 4.99 Å (178°), half opposed.", "This is the lowest state found from 16 collinear starts. The list's distances and energies, per Ce, are from rougher runs with fewer k-points, on the structure relaxed from parallel spins. With the full k-points, and relaxed only where that promised a gain, this state lies 1.0 meV per Ce below parallel spins. Relaxing this order promised next to no gain, so its structure is the one to which the parallel start relaxed. The list leaves out further states, from +7.2 up."]}}